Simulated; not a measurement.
{"kind": "the pinning of a ferroelectric domain wall by a point defect", "material": "Hf₀.₅Zr₀.₅O₂ (ordered, in planes that alternate along c)", "phase": "the polar orthorhombic phase (Pca2₁), with its long axis a, its polar and spacer layers of oxygen stacked along b, and its polar axis c. Its non-polar parent is taken as the cubic fluorite", "condition": "on its own relaxed lattice", "wall": "180° wall on (010), with the tetragonal pattern reversed and the polar layers in register, which is locally Pbca", "domains": "B is A under the operation (a,b,−c) about a cation's site of the cubic fluorite. The tetragonal pattern is the oxygen columns' alternating shift along a.", "route": "As the wall moves, the threefold oxygens pass through the cations' plane, into the next tetrahedron along c. A layer that is half switched shears towards the monoclinic phase, and isn't counted as a form of this wall.", "defect": "Mg in place of Hf paired with a vacancy of O, neutral", "site": "at (0, 0, 0) and (0.25, −0.25, 0.25) of the non-polar parent's cell. The oxygen's site has 3 cation neighbours in A and 3 in B", "method": "Plane-wave PAW DFT at 0 K, with no applied field and no zero-point energy, in our DFT code, whose builds are named with the runs below. The main method is r²SCAN+rVV10, on whose forces the structures were relaxed. The periodic cell has 168 sites and two walls, and is 35 Å long. Its vectors are held at the clean cell's, midway through a step. The defect repeats every 7.3 Å along the wall, one to 53 Å², and every energy is for that area. One wall was put at 4 places, 5.0 Å apart. At each, the defect began on its own site, wherever the switching had carried that, and its diffusion wasn't searched. Deep in a domain the defect lies 12.0 Å or more from either wall. Each time DFT relaxed it, the learned potential PET-MAD then relaxed 11 shaken copies, and DFT tried the lowest other forms that it found, and those from the wall's other places, if any. PET-MAD also relaxed up to 24 starts each time with one nearby oxygen moved by about 1 Å. DFT tried up to three low forms from those, and any like forms from the other places, short of a hop, which lowered none of the structures. Switching carries one part of the defect along, and a wall that leaves it behind wasn't calculated. A wall's stated distance leaves out any slide or lean of under a fifth of a step. At its lowest place, the host's moves and any empty site count from a clean cell whose wall lies only about there, which can shift them by 0.1 Å or more. A climbing elastic band joins each place to the next. It began on the clean wall's path, and on another too where PET-MAD found a lower one from other orders of the moving rows. The values in r²SCAN, PBEsol, LDA and HSE06 are single points on the main method's structures, stretched to each one's own lattice, which tend to agree better than separate relaxations would. Our DFT code's energies are on a shifted 2×2×1 k-mesh, at a cutoff of 540 eV (510 in HSE06). Its search for lower electronic states was on for each of those points, which were closed shells, without spin.", "numerical_checks": "For 55 cases in AlN, GaN and ZnO, a cell of 1.5 or 2 times the area, with longer columns, changed 54 bindings by 0.012 eV on average (7% of their mean size, and 0.15 eV at most, though some under 0.04 eV rose by half or more), and one by 0.22 eV, or 46% (GaN's N vacancy with a charge of +3, which took another form in the wider cell). But the barrier through the defect, less the clean wall's, fell in 46 of the 47 that have one, on average by about 100% of its mean size, and in nine enough to change its sign. For three defects in PbTiO₃, at 2.25 times the area, those two changes were 27% and 87%. For six at HfO₂'s Pbca wall, at twice the area, they were 7% and 104%, and for a charged vacancy the second changed sign. At another of HfO₂'s (010) walls three bindings fell by 8 to 38%, most for a charged vacancy that had held the wall partway through a step. So barriers, and such bindings, hold only for the cell that is named. Other walls of fluorites, and the niobates, hadn't been compared so. In 16 cases VASP's bindings on the same structures differed by 4% on average. Three times as many shaken copies changed none of 15 defects in AlN, HfO₂ and PbTiO₃ by over 1 meV, but shakes can miss a lower form altogether. Only fluorites can have had such starts, and the method says if they did. ", "series": ["The 180° wall on (010), with the tetragonal pattern reversed and the polar layers in register, which is locally Pbca, moving so that the threefold oxygens pass through the cations' plane, into the next tetrahedron along c, in Hf₀.₅Zr₀.₅O₂ (ordered, in planes that alternate along c), on its own relaxed lattice, with a defect at (0, 0, 0) and (0.25, −0.25, 0.25) of the non-polar parent's cell, in a supercell of 168 sites, changing the defect", "The 180° wall on (010), with the tetragonal pattern reversed and the polar layers in register, which is locally Pbca, moving so that the threefold oxygens pass through the cations' plane, into the next tetrahedron along c, with Mg in place of a cation paired with a vacancy of O, neutral, at (0, 0, 0) and (0.25, −0.25, 0.25) of the non-polar parent's cell, in a supercell of 168 sites, changing the crystal"], "lab_check": "No measured wall energy, barrier or binding energy was found for HfO₂ or ZrO₂, so these values are unchecked. Of the first twelve 180° walls calculated in Hf₀.₅Zr₀.₅O₂, the main method's lowest is the one that is locally Pbca, which is the one that has been imaged (PMC8814215). That is a weak test, since earlier calculations agree. A preprint's line scans find more La at two of HfO₂'s walls than in the domains (arXiv:2603.15041), and our mark, set beforehand, was that La paired with a vacancy binds by over 0.05 eV at more than half of the walls. It does so at four of the six that were calculated, one of them by only 0.07 eV, and the other two give no binding, since the vacancy hops. That too is weak, as it tests only a sign, and our rule for telling a hop was settled after those runs.", "frame": "The wall lies in the xy plane, with the domain A above it and B below, and a step moves it upwards, so that B grows. From the non-polar parent, A's cations are shifted against its anions towards +x, and B's towards −x, and at a 90° wall both towards +z as well. A row is a line of atoms along x.", "meanings": "The binding energy is how far the lowest of the wall's places lies below the defect deep in the domain that it prefers. It's about zero or negative for a defect that repels the wall. It's counted from the named site, and another may be far lower even in a domain. The highest climb is the largest rise from any place to a later one as the wall passes, where steps beyond those calculated are taken to have the clean barrier.", "binding_energy_eV": {"r²SCAN+rVV10": 0.029, "r²SCAN": 0.037, "PBEsol": 0.037, "LDA": 0.032, "HSE06": 0.032}, "energy_deep_in_B_less_that_deep_in_A_eV": {"r²SCAN+rVV10": 0.001, "r²SCAN": 0.0, "PBEsol": 0.0, "LDA": 0.001, "HSE06": 0.0}, "clean_wall's_barrier_eV": {"r²SCAN+rVV10": 0.743, "r²SCAN": 0.774, "PBEsol": 0.729, "LDA": 0.766, "HSE06": 0.849}, "barrier_of_the_step_through_the_defect_upwards_and_downwards_eV": {"r²SCAN+rVV10": [1.003, 0.912], "r²SCAN": [1.041, 0.953], "PBEsol": [0.962, 0.873], "LDA": [0.983, 0.885], "HSE06": [1.098, 1.021]}, "highest_climb_to_pass_the_defect_upwards_and_downwards_eV": {"r²SCAN+rVV10": [1.003, 0.973], "r²SCAN": [1.041, 1.003], "PBEsol": [0.962, 0.925], "LDA": [0.983, 0.95], "HSE06": [1.098, 1.065]}, "agreement": "The methods agree on the sign of the defect's binding energy to the wall, and span 22% of the largest value. The methods agree on the sign of the barrier of the step through the defect, as the mean of its two directions, less the clean wall's, and span 25% of the largest value. The methods agree on the sign of the highest climb to pass the defect, in the harder direction, less the clean wall's barrier, and span 19% of the largest value.", "as_the_wall_passes": {"states": ["defect deep in A", "wall 8.2 Å below the pair's middle", "top of band 1", "wall 3.2 Å below the pair's middle", "top of band 2", "wall 1.9 Å above the pair's middle", "top of band 3", "wall 6.9 Å above the pair's middle", "defect deep in B"], "energies_eV": {"r²SCAN+rVV10": [0.0, -0.008, 0.722, -0.029, 0.974, 0.062, 0.826, 0.011, 0.001], "r²SCAN": [0.0, -0.009, 0.749, -0.037, 1.004, 0.051, 0.848, 0.011, 0.0], "PBEsol": [0.0, -0.008, 0.7, -0.037, 0.925, 0.052, 0.797, 0.009, 0.0], "LDA": [0.0, -0.007, 0.739, -0.032, 0.951, 0.066, 0.843, 0.009, 0.001], "HSE06": [0.0, -0.009, 0.824, -0.032, 1.065, 0.044, 0.919, 0.011, 0.0]}}, "in_r²SCAN+rVV10": {"clean_wall_energy_mJ_per_m2": -31, "single_domain": {"lattice_Å": {"a": 5.251, "b": 5.039, "c": 5.063}, "change_of_polarisation_as_the_wall_passes_by_Berry_phases_µC_per_cm2": 134.4}, "deep_in_A": {"Mg in place of Hf": {"distances_to_the_nearest_counter_ions_Å": [1.98, 2.02, 2.11, 2.13, 2.27, 2.28, 3.16, 3.43], "Bader_charge": 1.77}, "a vacancy of O": {"distances_of_the_nearest_counter_ions_from_the_empty_site_Å": [2.29, 2.32, 2.39, 3.16]}, "from_the_first_part_to_the_second_Å": [0.73, 1.92, -1.08], "furthest_move_of_a_host_atom": "Hf, by 0.26 Å"}, "deep_in_B": {"Mg in place of Hf": {"distances_to_the_nearest_counter_ions_Å": [1.98, 2.02, 2.11, 2.12, 2.28, 2.28, 3.16, 3.43], "Bader_charge": 1.77}, "a vacancy of O": {"distances_of_the_nearest_counter_ions_from_the_empty_site_Å": [2.29, 2.32, 2.39, 3.16]}, "from_the_first_part_to_the_second_Å": [-0.74, 1.92, -1.08], "furthest_move_of_a_host_atom": "Hf, by 0.26 Å"}, "at_the_lowest_of_the_wall's_places": {"Mg in place of Hf": {"distances_to_the_nearest_counter_ions_Å": [1.98, 2.03, 2.11, 2.16, 2.27, 2.27, 3.21, 3.42], "Bader_charge": 1.77}, "a vacancy of O": {"distances_of_the_nearest_counter_ions_from_the_empty_site_Å": [2.29, 2.33, 2.41, 3.24]}, "from_the_first_part_to_the_second_Å": [0.7, 1.95, -1.06], "furthest_move_of_a_host_atom": "Hf, by 0.26 Å"}}, "from_the_last_filled_level_to_the_first_empty_one_on_the_k-mesh_deep_in_A_deep_in_B_and_at_the_lowest_place_eV": {"r²SCAN+rVV10": [4.01, 4.01, 3.96], "HSE06": [5.13, 5.13, 5.08], "with_the_walls_and_no_defect": {"r²SCAN+rVV10": 4.6, "HSE06": 5.72}}, "structure_in_r²SCAN+rVV10": {"about": "The atoms within 3.9 Å of the first-named part of the defect at the lowest of the wall's places, in Å from it.", "atoms": ["Mg 0.000 0.000 0.000", "O -1.151 -1.303 0.938", "O 0.755 -0.640 -1.767", "O 1.340 1.262 1.037", "O -1.720 0.715 -1.085", "O 1.388 -1.506 0.971", "O -1.204 1.374 1.342", "O -1.797 -1.965 -1.790", "Zr -2.413 -0.184 2.275", "Hf 0.124 -2.484 2.285", "Zr 2.560 -0.183 2.218", "O 0.764 -0.715 3.260", "Zr -2.438 2.409 -0.044", "O 3.299 0.705 -1.035", "Hf 0.085 2.752 2.217", "Zr -2.296 -2.762 0.043", "Hf 0.066 -2.382 -2.721", "O 0.738 -3.380 -1.076", "Zr -2.453 -0.141 -2.710", "Zr 2.540 -0.141 -2.696", "Zr 2.767 2.489 0.043", "Zr 2.625 -2.842 -0.044"]}, "run_times": ["r²SCAN+rVV10 relaxation of the unit cell in our DFT code, with starts or steps proposed by the learned potential PET-MAD, and its Berry phases (12 atoms): 55 s on 8 vCPUs (AMD EPYC).", "r²SCAN+rVV10 relaxations and elastic bands of a clean wall in our DFT code, with starts or steps proposed by the learned potential PET-MAD (84 atoms): 2,424 s on 8 vCPUs (AMD EPYC).", "r²SCAN+rVV10 single points in our DFT code, with a search for lower electronic states (84 atoms): 437 s on 8 vCPUs (AMD EPYC).", "r²SCAN+rVV10 relaxations and elastic bands of the clean wall in the defect's cell, in our DFT code, with starts or steps proposed by the learned potential PET-MAD (168 atoms): 2,375 s on 16 vCPUs (AMD EPYC).", "r²SCAN+rVV10 relaxations of the defect with the wall at one place, in our DFT code, with starts or steps proposed by the learned potential PET-MAD, 6 runs (167 atoms): 206 to 311 s each on 16 vCPUs (AMD EPYC, Intel Xeon).", "r²SCAN+rVV10 relaxations in our DFT code, where the defect's forms at the wall's places differed, from each other's: 11 s on 16 vCPUs (Intel Xeon).", "a search by the learned potential PET-MAD for forms of the defect with one anion moved far, and r²SCAN+rVV10 relaxations in our DFT code of any low ones, 6 runs: 188 to 300 s each on 16 vCPUs (AMD EPYC, Intel Xeon).", "r²SCAN+rVV10 elastic bands of one step of the wall, in our DFT code, with starts or steps proposed by the learned potential PET-MAD, 3 runs (167 atoms): 1,152 to 2,440 s each on 16 vCPUs (AMD EPYC, Intel Xeon).", "r²SCAN+rVV10 single points in our DFT code, with a search for lower electronic states, 2 runs (167 to 168 atoms): 890 to 1,203 s each on 16 vCPUs (AMD EPYC).", "r²SCAN relaxation of the unit cell in our DFT code, with starts or steps proposed by the learned potential PET-MAD, and its Berry phases (12 atoms): 61 s on 8 vCPUs (AMD EPYC).", "r²SCAN single points in our DFT code, with a search for lower electronic states, 2 runs (167 to 168 atoms): 510 to 2,213 s each on 16 vCPUs (AMD EPYC, Intel Xeon).", "PBEsol relaxation of the unit cell in our DFT code, with starts or steps proposed by the learned potential PET-MAD, and its Berry phases (12 atoms): 62 s on 8 vCPUs (AMD EPYC).", "PBEsol single points in our DFT code, with a search for lower electronic states, 2 runs (167 to 168 atoms): 117 to 995 s each on 16 vCPUs (AMD EPYC, Intel Xeon).", "LDA relaxation of the unit cell in our DFT code, with starts or steps proposed by the learned potential PET-MAD, and its Berry phases (12 atoms): 55 s on 8 vCPUs (AMD EPYC).", "LDA single points in our DFT code, with a search for lower electronic states, 2 runs (167 to 168 atoms): 130 to 279 s each on 16 vCPUs (AMD EPYC, Intel Xeon).", "HSE06 relaxation of the unit cell in our DFT code, with starts or steps proposed by the learned potential PET-MAD (12 atoms): 60 s on 8 vCPUs (AMD EPYC).", "HSE06 single points in our DFT code, with a search for lower electronic states (168 atoms): 93 s on one H200.", "HSE06 single points in our DFT code, with a search for lower electronic states (167 atoms): 8,878 s on 16 vCPUs (AMD EPYC)."]}